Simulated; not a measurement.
{"material": "amorphous Al₅₀Ti₂₇Ta₁₇Hf₆ oxide", "family": "amorphous high-κ oxides", "design": {"base": "Al", "second": "Hf", "second_percent": 6, "third": "Ti", "third_percent": 27, "fourth": "Ta", "fourth_percent": 17, "nitrogen": 0}, "nominal_atomic_percent": {"Al": 17.64, "Hf": 2.12, "O": 64.73, "Ta": 6.0, "Ti": 9.52}, "method": "One cell of this glass, which learned potentials quenched from the melt and DFT then relaxed. One cell's values scatter about the glass's. Springs kept the hot anions from pairing. So fast a quench leaves more disorder than a real glass has, and the composition may really crystallise or unmix. VASP then calculated the cells in r²SCAN+rVV10 at one k-point, without spin. A cell counts as relaxed if no force is over 0.15 eV/Å. A learned potential proposes how the ions follow a strain or a field, and directions in which it slides are pinned. That can leave one cell's modulus a fifth too high. The moduli are Voigt's averages, an upper bound. Neighbours are counted within 1.32 times the cation's usual distance to its three nearest anions, and their means are over the cations. The mean bond length averages each kind of bond's median. The formation energy is from the elements' crystals and molecules, whose runs had their own cutoff and k-meshes, with no correction. The electrons' responses are plain r²SCAN's. The spectrum is of independent electrons on a finer mesh, with the empty bands raised by HSE06's shift. Tauc's line is fitted where α is 30,000 to 200,000 per cm, and no gap is given where it ends well below the cells' lowest transitions. The index is at 633 nm, from ε∞ in a finite field, with that spectrum's dispersion.", "check_against_measurements": {"summary": "Against measurements on dense films and bulk glasses of oxides and oxynitrides, this method's mean error, and its root-mean-square error in a change, were: density 1% low and 5% (45 cases); Young's modulus 18% low and 21% (29 cases); index 1% high and 3% (34 cases); dielectric constant κ 3% low and 37% (76 cases); Tauc gap 13% low and 23% (31 cases, and 1 with no value). Over amorphous materials of all sorts, they were 1% high and 2% for 50 bond lengths, and 1% high and 13% for 53 coordination numbers. No formation energy or thermal conductivity was compared.", "properties": {"density": {"bar": "met", "least_change_taken_as_resolved": "12%"}, "Young's modulus": {"bar": "missed, with an error in a change of 21% (23% among films), against a bar of 11% and 64% for predicting no change", "least_change_taken_as_resolved": "26%"}, "refractive index": {"bar": "missed, with an error in a change of 4.1% among films, against a bar of 3.5% and 19% for predicting no change", "least_change_taken_as_resolved": "7%"}, "dielectric constant κ": {"bar": "missed, with an error in a change of 37% (45% among films), against a bar of 15% and 90% for predicting no change", "least_change_taken_as_resolved": "57%"}, "Tauc gap": {"bar": "missed, with an error in a change of 23%, against a bar of 9% and 39% for predicting no change", "least_change_taken_as_resolved": "26%"}, "mean bond length": {"bar": "missed, with an error in a change of 2.7% among films, against a bar of 2% and 22% for predicting no change", "least_change_taken_as_resolved": "4%"}, "mean coordination number": {"bar": "missed, with an error in a change of 13% (15% among films), against a bar of 10% and 69% for predicting no change", "least_change_taken_as_resolved": "17%"}}}, "atoms_in_the_cell": {"Al": 18, "Hf": 2, "O": 66, "Ta": 6, "Ti": 10}, "density_g_per_cm3": 5.022, "youngs_modulus_gpa": 149.868, "mean_coordination": 5.278, "mean_bond_length_angstrom": 1.905, "formation_energy_ev_per_atom": -3.233, "static_dielectric_constant": 15.08, "refractive_index": 2.026, "tauc_gap_ev": 4.432, "bulk_modulus_gpa": 127.779, "shear_modulus_gpa": 57.442, "electronic_dielectric_constant": 3.954, "hse06_gap_between_levels_at_gamma_ev": 4.193, "failures": [], "structure_from_the_learned_potential": {"cubic_cell_side_angstrom": 10.468, "positions_angstrom": {"Al": [[5.901, 0.772, 8.293], [4.865, 6.691, 9.601], [10.303, 5.15, 8.811], [5.769, 9.091, 4.074], [9.279, 7.67, 8.012], [7.746, 7.685, 5.165], [2.942, 3.071, 1.549], [8.317, 10.393, 9.905], [0.365, 4.315, 1.388], [4.173, 9.677, 6.998], [9.906, 7.568, 0.816], [9.935, 5.389, 5.717], [2.683, 4.479, 9.338], [0.796, 1.133, 1.631], [5.78, 4.114, 8.614], [5.852, 0.437, 1.274], [6.751, 8.231, 8.199], [8.208, 4.784, 3.635]], "Hf": [[5.486, 3.404, 3.29], [1.641, 7.77, 8.946]], "O": [[4.827, 5.302, 4.196], [2.004, 4.277, 0.484], [1.498, 8.79, 4.584], [2.676, 3.048, 8.276], [9.885, 0.774, 2.701], [6.992, 4.245, 9.879], [4.663, 9.63, 0.799], [0.148, 2.004, 5.537], [8.27, 1.611, 4.602], [5.387, 6.958, 7.832], [1.592, 5.732, 8.738], [6.572, 0.527, 9.933], [2.054, 10.431, 1.937], [2.289, 9.912, 9.667], [6.067, 4.654, 6.913], [1.311, 0.926, 7.659], [7.649, 9.077, 4.059], [2.668, 8.824, 7.227], [8.187, 7.245, 1.399], [4.043, 0.714, 8.013], [4.205, 4.34, 1.934], [9.614, 4.106, 4.55], [8.393, 2.943, 6.835], [4.602, 9.77, 5.286], [3.46, 1.968, 0.19], [6.96, 4.657, 2.28], [7.91, 7.768, 6.879], [1.177, 2.793, 2.246], [9.199, 3.698, 2.275], [2.894, 7.745, 2.382], [6.371, 2.212, 1.691], [5.68, 9.501, 7.827], [5.496, 7.734, 2.886], [3.381, 6.132, 6.253], [9.118, 0.883, 8.49], [9.734, 4.166, 10.335], [1.159, 8.077, 0.446], [3.742, 2.161, 2.945], [0.845, 1.525, 10.359], [1.029, 4.438, 6.214], [9.548, 5.878, 7.365], [7.149, 9.684, 1.582], [0.227, 6.073, 1.913], [8.631, 1.826, 0.283], [5.265, 0.087, 3.093], [4.379, 4.969, 9.257], [6.356, 7.665, 9.857], [9.838, 10.089, 5.916], [0.19, 3.402, 8.176], [9.928, 6.889, 9.56], [5.833, 2.519, 8.015], [9.432, 9.585, 0.689], [5.308, 2.111, 4.979], [3.43, 7.63, 9.837], [6.985, 3.897, 4.615], [2.421, 5.628, 3.343], [8.276, 8.93, 8.898], [7.03, 0.839, 6.738], [5.968, 7.536, 5.262], [2.456, 0.771, 5.486], [8.556, 6.257, 4.616], [0.748, 6.389, 4.913], [2.993, 3.333, 5.426], [0.331, 8.431, 7.514], [5.116, 6.425, 0.935], [10.122, 8.341, 2.748]], "Ta": [[1.202, 9.754, 6.178], [2.877, 9.152, 0.857], [4.224, 6.208, 2.593], [1.656, 2.588, 6.614], [1.143, 7.278, 3.317], [7.742, 3.425, 0.898]], "Ti": [[6.558, 7.845, 1.206], [8.849, 9.668, 2.494], [9.707, 2.328, 3.973], [6.733, 2.876, 6.231], [8.796, 1.087, 6.546], [9.988, 2.247, 9.39], [2.43, 5.073, 5.178], [4.064, 0.971, 4.332], [2.706, 1.225, 9.188], [5.209, 6.162, 6.194]]}}, "structure_relaxed_by_dft": {"cubic_cell_side_angstrom": 10.462, "positions_angstrom": {"Al": [[5.887, 0.766, 8.288], [4.874, 6.682, 9.607], [10.287, 5.147, 8.813], [5.776, 9.108, 4.075], [9.266, 7.651, 8.013], [7.743, 7.678, 5.154], [2.943, 3.085, 1.546], [8.305, 10.368, 9.907], [0.363, 4.323, 1.387], [4.164, 9.681, 6.979], [9.915, 7.567, 0.832], [9.901, 5.365, 5.723], [2.676, 4.477, 9.328], [0.815, 1.13, 1.608], [5.779, 4.128, 8.594], [5.86, 0.455, 1.267], [6.747, 8.222, 8.188], [8.211, 4.757, 3.62]], "Hf": [[5.48, 3.403, 3.285], [1.637, 7.763, 8.94]], "O": [[4.897, 5.319, 4.202], [2.001, 4.287, 0.482], [1.514, 8.794, 4.592], [2.645, 3.043, 8.273], [9.903, 0.781, 2.676], [6.998, 4.299, 9.849], [4.682, 9.62, 0.817], [0.154, 1.968, 5.532], [8.287, 1.52, 4.569], [5.447, 6.9, 7.847], [1.584, 5.718, 8.716], [6.564, 0.514, 9.922], [2.066, 10.419, 1.928], [2.301, 9.9, 9.65], [6.045, 4.62, 6.877], [1.303, 0.896, 7.654], [7.651, 9.058, 4.042], [2.668, 8.818, 7.225], [8.182, 7.266, 1.39], [4.036, 0.721, 7.996], [4.187, 4.353, 1.95], [9.612, 4.073, 4.55], [8.385, 2.913, 6.796], [4.584, 9.769, 5.265], [3.46, 1.977, 0.189], [6.947, 4.667, 2.273], [7.911, 7.765, 6.865], [1.182, 2.793, 2.223], [9.189, 3.711, 2.264], [2.893, 7.732, 2.373], [6.361, 2.233, 1.666], [5.672, 9.488, 7.798], [5.489, 7.758, 2.889], [3.395, 6.155, 6.274], [9.095, 0.86, 8.479], [9.718, 4.179, 10.339], [1.165, 8.079, 0.444], [3.735, 2.175, 2.943], [0.843, 1.509, 10.331], [0.999, 4.411, 6.229], [9.519, 5.864, 7.37], [7.171, 9.711, 1.575], [0.244, 6.076, 1.927], [8.612, 1.831, 0.28], [5.292, 0.113, 3.091], [4.37, 4.962, 9.249], [6.324, 7.724, 9.864], [9.807, 10.055, 5.928], [0.152, 3.393, 8.191], [9.93, 6.885, 9.563], [5.842, 2.518, 8.042], [9.446, 9.578, 0.685], [5.283, 2.116, 4.985], [3.432, 7.619, 9.826], [7.011, 3.825, 4.585], [2.443, 5.654, 3.405], [8.273, 8.908, 8.896], [6.991, 0.834, 6.715], [5.957, 7.563, 5.272], [2.469, 0.793, 5.503], [8.526, 6.228, 4.613], [0.714, 6.383, 4.935], [3.006, 3.373, 5.438], [0.326, 8.414, 7.504], [5.132, 6.421, 0.939], [10.121, 8.349, 2.745]], "Ta": [[1.194, 9.756, 6.212], [2.891, 9.128, 0.852], [4.247, 6.219, 2.612], [1.663, 2.579, 6.603], [1.146, 7.29, 3.346], [7.738, 3.461, 0.879]], "Ti": [[6.547, 7.869, 1.204], [8.853, 9.679, 2.488], [9.71, 2.298, 3.971], [6.701, 2.854, 6.224], [8.764, 1.054, 6.528], [9.95, 2.226, 9.381], [2.403, 5.097, 5.226], [4.06, 0.966, 4.315], [2.697, 1.212, 9.189], [5.219, 6.159, 6.175]]}}, "run_times": ["melt and quench on the learned potential PET-MAD-S 1.6 (with VASP's single points, to correct its pressure), 6 runs (99 to 102 atoms): 6,152 to 9,066 s each on 4 vCPUs (AMD EPYC).", "r²SCAN+rVV10 relaxation in VASP, 6 runs (99 to 102 atoms): 182 to 917 s each on 16 vCPUs (AMD EPYC, Intel Xeon).", "r²SCAN response to a field in VASP, 4 runs (99 to 102 atoms): 1,060 to 1,883 s each on 16 vCPUs (AMD EPYC).", "r²SCAN+rVV10 force constants in VASP, 4 runs (99 to 102 atoms): 555 to 1,122 s each on 16 vCPUs (AMD EPYC, Intel Xeon).", "r²SCAN+rVV10 elastic constants in VASP, 5 runs (99 to 102 atoms): 892 to 1,820 s each on 16 vCPUs (AMD EPYC, Intel Xeon).", "HSE06 levels in VASP, 4 runs (99 to 102 atoms): 200 to 237 s each on 16 vCPUs (AMD EPYC).", "r²SCAN optical spectrum in VASP, 4 runs (99 to 102 atoms): 458 to 896 s each on 16 vCPUs (AMD EPYC).", "r²SCAN+rVV10 elastic constants in VASP, with no result: 804 s on 16 vCPUs (Intel Xeon)."]}